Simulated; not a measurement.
{"formula": "LiMg2Tl", "space_group": "Fm-3m", "property": "relaxed structure and formation energy", "method": {"name": "r²SCAN", "program": "our DFT code", "known_error": "On alloys and other crystals with few anions or none in our tests, it missed measured formation enthalpies by 0.05 eV per atom and volumes by 1.5% on average. Its competing phases and elements may have used one too. Put on one zero, their energies agreed within 0.13 meV per atom in nine of ten, but about one magnetic run in fifty ended in another state."}, "notes": ["A learned potential took the relaxation's first steps, and DFT finished it. No distortion of lower symmetry was looked for, except any that an order of spins or orbitals brings, so the crystal may be unstable against one.", "The values with spin–orbit coupling rest on a further run, with no atom moved. All the others leave it out. In our tests on six compounds, our DFT code and VASP differed by 0.01 eV per atom on average in the coupling's effect on the formation energy.", "The hull is built from a list of measured and predicted phases of these elements, in the same method. Most of those were relaxed by a learned potential and then loosely by DFT, which in a few left the potential's cell as it was.", "Without spin–orbit coupling, which lowers free atoms of Tl, Pb, Bi and Po, the cohesive energy is too high.", "The states at the Fermi level are averaged over about 0.1 eV.", "The formation energy is relative to bcc Li, hcp Mg and hcp Tl.", "A real form can lie above another if it is made at high pressure or temperature. DFT can also misrank two forms, as r²SCAN puts rutile above anatase, and hcp Co above bcc."], "values": {"formation_energy_eV_per_atom": -0.146, "energy_above_hull_meV_per_atom": 13, "cohesive_energy_eV_per_atom": 1.92, "band_gap_eV": 0.0, "states_at_fermi_level_per_eV_per_atom": 0.23, "unenhanced_sommerfeld_coefficient_mJ_per_K2_per_mol_of_atoms": 0.54, "density_g_per_cm3": 5.24, "volume_Å3_per_atom": 20.61, "magnetic_order": "none", "formation_energy_with_spin_orbit_eV_per_atom": -0.175, "band_gap_with_spin_orbit_eV": 0.0, "states_at_fermi_level_with_spin_orbit_per_eV_per_atom": 0.23, "dimensions_of_bonding": 3, "is_polar": false, "nearest_neighbours_Å": {"Li–Mg": 2.99, "Mg–Tl": 2.99}, "neighbours": {"Li": "8 Mg at 2.99 Å and 6 Tl at 3.45 Å", "Mg": "4 Tl at 2.99 Å, 4 Li at 2.99 Å and 6 Mg at 3.45 Å", "Tl": "8 Mg at 2.99 Å and 6 Li at 3.45 Å"}, "lowest_mixture_of_other_formulas": [{"formula": "Li3Mg3Tl2", "space_group": "R3m", "share_of_atoms": 0.667, "formation_energy_eV_per_atom": -0.214, "structure_is_by_analogy": true}, {"formula": "Mg5Tl2", "space_group": "Ibam", "share_of_atoms": 0.292, "formation_energy_eV_per_atom": -0.059, "structure_is_from": "the Materials Project"}, {"formula": "Mg", "share_of_atoms": 0.042}], "energy_above_that_mixture_meV_per_atom": 13}, "measured": ["Measured at an unlisted temperature: a = 6.837 Å (Ramsey, Acta Crystallographica 18, 817, 1965; COD 2310240). The relaxed volume is 3.2% larger.", "Measured: volume 19.97 Å³/atom (diffraction)."], "structure": {"cell": {"a": 6.909}, "sites": [["Li", "4a", 0, 0, 0], ["Mg", "8c", 0.25, 0.25, 0.25], ["Tl", "4b", 0.5, 0.5, 0.5]], "relaxed_in": "r²SCAN", "before_relaxation": {"source": "a measured one from the Crystallography Open Database", "space_group": "Fm-3m", "cell": {"a": 6.837}, "sites": [["Li", "4a", 0, 0, 0], ["Mg", "8c", 0.25, 0.25, 0.25], ["Tl", "4b", 0.5, 0.5, 0.5]]}}, "notes_on_the_results": {"notes": ["Another structure of this formula, one from Alexandria in space group Cmcm, lies 7 meV per atom below the crystal. That structure has a formation energy of −0.153 eV per atom and 21.0 Å³ per atom, and is listed with 8 atoms in its primitive cell. On its own mesh of k-points, that structure's gap is zero in r²SCAN.", "The relaxed crystal is itself among the listed phases, one from the Materials Project, and the Materials Project or the COD lists a sample in its space group.", "No moments survive from a start with parallel spins.", "Its electrons could fill whole bands, but these overlap the next by at least 0.82 eV."]}, "run_times": {"relaxation_and_ground_state": ["Our DFT code, r²SCAN single point, 3 runs (4 atoms): from 4 s (5×5×5 k-mesh, spin-polarised) to 6 s (7×7×7 k-mesh, spin-polarised, light settings) on 4 vCPUs (Intel Xeon), summing to 14 s.", "Our DFT code, r²SCAN relaxation, 2 runs (4 atoms, 4 steps): 5 s (8×8×8 k-mesh) and 6 s (14×14×14 k-mesh) on 4 vCPUs.", "Our DFT code, r²SCAN single point with band energies (4 atoms, 8×8×8 k-mesh, bands at 108 k-points): 8 s on 4 vCPUs (Intel Xeon).", "Our DFT code, r²SCAN single point with density of states (4 atoms, 12×12×12 k-mesh): 6 s on 4 vCPUs (Intel Xeon 6975P-C).", "Our DFT code, r²SCAN+SOC single point with density of states (4 atoms, 12×12×12 k-mesh): 7 s on 4 vCPUs (AMD EPYC 9R45).", "Together these used 3.1 vCPU-minutes."]}}